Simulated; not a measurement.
{"formula": "Ge4Se3S", "space_group": "P-1", "property": "a dopant's or impurity's charge states, levels and formation energy", "of": {"defect": "K on Ge's site", "site": ["Ge", "2i", 0.2437, 0.8702, 0.3798]}, "series": ["Guests on Ge's site in Ge4Se3S (P-1)", "K on Ge's site in different crystals"], "results": {"r²SCAN+rVV10": {"method": {"name": "r²SCAN+rVV10 supercell at one k-point, searched from several starting structures in PBEsol, corrected for its size, and set against HSE06's band edges, with the energies of the states that are stable or nearly so from a larger supercell of 144 atoms at four k-points", "program": "VASP 6.6.1 for the supercells and the alignment of the band edges, and our DFT code for the host's permittivities, gap in HSE06 and competing phases, with our own scripts for the search, the relaxations and the size correction", "known_error": "As it's run here, 23 levels of single acceptors were 0.20 eV from measured ones on average, or 48% of their mean depth, and mostly too deep. It gave no value for 1 more, which may be the harder ones. The tests of the method as it's run here weren't blind: the calculation, and our rules for which values count, were refined after results on those cases had been seen, though nothing was fitted to them. With earlier builds and no larger supercell, a blind test missed our pass mark on 15 acceptors, whose depths were 0.20 eV from measured ones on average (75% of the mean depth), and mostly too large. Formation energies were checked only for 8 interstitial 3d metals in Si, and were 0.43 eV (16%) from measured ones on average, and mostly too low.", "formation_energies": "They are VASP's, all raised by 0.01 eV, which is our DFT code's difference from it on single points at a charge of −1, each with its own elements. That is because VASP's PAW files here are lighter."}, "values": {"host_band_gap_in_HSE06_eV": 1.46, "stable_charges": [0, -1], "transition_levels": [{"charges": "0/-1", "rests_on": "a hydrogen-like model with r²SCAN's band mass", "above_valence_band_eV": 0.04, "below_conduction_band_eV": 1.41, "kind": "shallow acceptor"}], "formation_energy_with_fermi_level_at_valence_band_top_eV": {"0": -1.33, "-1": -1.29}, "formation_energy_with_fermi_level_in_mid_gap_eV": -2.02, "growth_for_these_energies": {"chemical_potentials_from_elements_at_0_K_eV": {"K": 0.0, "Ge": 0.0}}}, "bader_charges": {"method": "Bader's partition of r²SCAN+rVV10's density in our DFT code, on VASP's structures and spins, in units of e. They are usually much smaller than formal charges.", "by_the_cell's_charge": {"−1": {"guest": 0.77, "atom_that_it_replaces": 0.75, "nearest_neighbours": [{"element": "Ge", "count": 3, "mean_charge": 0.7, "in_the_perfect_crystal": 0.74}, {"element": "Se", "count": 4, "mean_charge": -0.75, "in_the_perfect_crystal": -0.68}, {"element": "S", "count": 3, "mean_charge": -0.91, "in_the_perfect_crystal": -0.86}]}}}, "second_code": {"method": "Our DFT code repeated the stable states in r²SCAN+rVV10 as single points on VASP's structures and spins, with its own PAW files and its own energies of the elements. It then searched each for a lower electronic state, with the spin free and the atoms held. The structures, the band edges, any change in a larger supercell and any hydrogen-like estimate are taken from the first calculation, so those aren't checked.", "formation_energy_from_the_elements_in_mid_gap": {"VASP_eV": -2.03, "dft_eV": -2.02, "difference_as_percent": 0.5}, "search_by_charge": {"−1": "It found no state more than 0.05 eV lower."}}}, "HSE06": {"method": {"name": "HSE06 supercell at one k-point, with the atoms relaxed from where r²SCAN+rVV10 left them after a search in PBEsol, and corrected for its size, with r²SCAN+rVV10's changes of energy in a larger supercell of 144 atoms at four k-points", "program": "Our DFT code, after the semilocal runs in VASP 6.6.1, with our own scripts for the search, the relaxations and the size correction", "known_error": "As it's run here, 22 levels of single acceptors were 0.12 eV from measured ones on average, or 29% of their mean depth. It gave no value for 2 more, which may be the harder ones. The tests of the method as it's run here weren't blind: the calculation, and our rules for which values count, were refined after results on those cases had been seen, though nothing was fitted to them."}, "values": {"host_band_gap_eV": 1.47, "stable_charges": [0, -1], "transition_levels": [{"charges": "0/-1", "rests_on": "a hydrogen-like model with r²SCAN's band mass", "above_valence_band_eV": 0.04, "below_conduction_band_eV": 1.42, "kind": "shallow acceptor"}]}}, "DD-RSH-CAM": {"method": {"name": "DD-RSH-CAM supercell at one k-point, with the atoms relaxed from where r²SCAN+rVV10 left them after a search in PBEsol, and corrected for its size, with r²SCAN+rVV10's changes of energy in a larger supercell of 144 atoms at four k-points", "program": "Our DFT code, after the semilocal runs in VASP 6.6.1, with our own scripts for the search, the relaxations and the size correction", "known_error": "As it's run here, 20 levels of single acceptors were 0.53 eV from measured ones on average, or 122% of their mean depth, and mostly too deep. We count that as a miss. It gave no value for 4 more, which may be the harder ones. The tests of the method as it's run here weren't blind: the calculation, and our rules for which values count, were refined after results on those cases had been seen, though nothing was fitted to them."}, "values": {"host_band_gap_eV": 1.41, "stable_charges": [0, -1], "transition_levels": [{"charges": "0/-1", "rests_on": "a hydrogen-like model with r²SCAN's band mass", "above_valence_band_eV": 0.04, "below_conduction_band_eV": 1.37, "kind": "shallow acceptor"}]}}}, "agreement": "The functionals r²SCAN+rVV10, HSE06 and DD-RSH-CAM agree that this defect can turn negative (an acceptor level), and that it is stable at a charge of 0 and −1. A level counts here however deep it is, and needn't dope the crystal. The one level that can be compared is (0/−1): r²SCAN+rVV10, HSE06 and DD-RSH-CAM make it shallow by the same hydrogen-like model, and differ by under 1% of the gap. These results aren't independent: the hybrids start from r²SCAN+rVV10's structures and spins, or from each other's, and try no other charge, and r²SCAN+rVV10 takes HSE06's band edges.", "formation_energy_from_the_elements_in_mid_gap": {"about": "The guest comes from its element at 0 K, and any atom that it replaces returns to its own, so no compound limits their chemical potentials. The Fermi level is in the middle of HSE06's gap, and each method has its own lowest charge there. The elements have r²SCAN's structures and magnetic orders in each method, but for weak moments and moves worth under 0.05 eV, and any change that r²SCAN found in a larger supercell is added in each. Unless it's noted otherwise, the r²SCAN and rev-vdW-DF2 values are VASP's, shifted by our DFT code's difference from it on single points in r²SCAN. The HSE06 value comes from the same code and supercells as its levels, with no dispersion forces. The rev-vdW-DF2 value comes from single points in VASP on r²SCAN's structures and spins, at each charge within 0.5 eV of the lowest in r²SCAN. HSE06's and rev-vdW-DF2's formation energies haven't been checked against measurements.", "r²SCAN+rVV10": {"program": "VASP, shifted towards our DFT code", "charge": -1, "energy_eV": -2.02}, "HSE06": {"program": "our DFT code", "charge": -1, "energy_eV": -1.71, "by_charge_with_fermi_level_at_valence_band_top_eV": {"−1": -0.97}}, "rev-vdW-DF2": {"program": "VASP, shifted towards our DFT code", "charge": -1, "energy_eV": -1.5}, "agreement": {"on_the_sign": "they agree", "spread_eV": 0.52, "spread_as_percent_of_the_mean_size": 30}}, "explaining_quantities": {"about": "These are for the first supercell, and the charges that came out stable, except those whose energy is only an estimate. Each functional relaxes from the last one's structure, and stops once it's predicted to gain under 8 meV more (16 in r²SCAN, after its first step), so distances may be a few hundredths of an Å off its own minimum, or still the last one's. One k-point can split bonds that should be equal, by as much as 6% for a soft centre in a narrow gap, and so a splitting of that size doesn't show a real distortion. A guest's move off its site may be false too. Orbitals are Kohn–Sham ones at the supercell's one k-point, which misses the band edges, and count from that functional's own valence-band top with no correction for the cell's charge, so they aren't transition levels. The nearest atoms needn't all be bonded.", "host_band_edges_on_r²SCAN+rVV10's_structure_with_the_mean_potentials_aligned": {"r²SCAN+rVV10": {"valence_band_top_eV": 0.0, "conduction_band_bottom_eV": 1.1}, "HSE06": {"valence_band_top_eV": -0.16, "conduction_band_bottom_eV": 1.3}}, "host_static_permittivity_in_r²SCAN_principal_values": [17.0, 17.6, 21.9], "r²SCAN+rVV10": {"moments_and_shares": "within VASP's atomic spheres", "nearest_atoms_of_the_replaced_atom_Å": {"S": [2.44], "Se": [2.56, 2.58]}, "by_charge": {"-1": {"nearest_atoms_Å": {"S": [3.08, 3.27, 3.31], "Se": [3.09, 3.09, 3.2, 3.47], "Ge": [3.17, 3.19, 3.72]}, "guest_off_its_site_Å": 0.54, "largest_move_of_a_host_atom_Å": 0.32, "the_cell's_moment_μB": 0, "highest_filled_orbital": {"eV": -0.09, "percent_on_the_guest": 0}, "lowest_empty_orbital": {"eV": 1.28, "percent_on_the_guest": 0}}}}, "HSE06": {"moments_and_shares": "Hirshfeld's and Voronoi's, in our DFT code", "nearest_atoms_of_the_replaced_atom_Å": {"S": [2.43], "Se": [2.56, 2.56]}, "by_charge": {"-1": {"nearest_atoms_Å": {"S": [3.08, 3.29, 3.33], "Se": [3.09, 3.11, 3.23, 3.5], "Ge": [3.21, 3.24, 3.75]}, "guest_off_its_site_Å": 0.53, "largest_move_of_a_host_atom_Å": 0.33, "the_cell's_moment_μB": 0, "highest_filled_orbital": {"eV": -0.09, "percent_on_the_guest": 0}, "lowest_empty_orbital": {"eV": 1.66, "percent_on_the_guest": 0}}}}, "DD-RSH-CAM": {"moments_and_shares": "Hirshfeld's and Voronoi's, in our DFT code", "nearest_atoms_of_the_replaced_atom_Å": {"S": [2.44], "Se": [2.56, 2.57]}, "by_charge": {"-1": {"nearest_atoms_Å": {"S": [3.07, 3.29, 3.33], "Se": [3.08, 3.11, 3.23, 3.51], "Ge": [3.21, 3.24, 3.75]}, "guest_off_its_site_Å": 0.52, "largest_move_of_a_host_atom_Å": 0.33, "the_cell's_moment_μB": 0, "highest_filled_orbital": {"eV": -0.08, "percent_on_the_guest": 0}, "lowest_empty_orbital": {"eV": 1.61, "percent_on_the_guest": 0}}}}}, "structure": {"host": {"relaxed_in": "r²SCAN+rVV10", "relaxed_by": "our DFT code", "cell": {"a": 5.879, "b": 5.879, "c": 11.485, "alpha": 101.76, "beta": 102.22, "gamma": 100.71}, "sites": [["Ge", "2i", 0.1277, 0.246, 0.1248], ["Ge", "2i", 0.2418, 0.616, 0.6208], ["Ge", "2i", 0.2437, 0.8702, 0.3798], ["Ge", "2i", 0.3627, 0.2547, 0.8678], ["Se", "2i", 0.2075, 0.697, 0.1512], ["Se", "2i", 0.2975, 0.8064, 0.8498], ["Se", "2i", 0.3033, 0.2989, 0.3545], ["S", "2i", 0.1889, 0.2112, 0.6502]], "starting_structure": "an ordered model of a disordered alloy, made by putting other elements into a structure from the Materials Project or the Crystallography Open Database and relaxing it with the learned potential PET-OMat"}, "defect_in_r²SCAN+rVV10": {"supercell_vectors_Å": [[-11.759, 0.017, -0.021], [3.539, -2.952, -10.849], [-3.71, -11.548, 0.007]], "the_16_nearest_atoms_from_the_guest_by_charge_Å": {"-1": [["S", -3.0, -0.11, -0.67], ["Se", 0.19, -0.14, -3.08], ["Se", -0.39, 3.0, -0.66], ["Ge", -0.73, -2.01, 2.34], ["Ge", 1.88, 1.09, 2.34], ["Se", 0.72, -3.01, -0.79], ["S", 3.16, -0.23, -0.81], ["S", -1.67, 1.38, 2.5], ["Se", 1.83, -1.5, 2.54], ["Ge", -2.78, -2.44, -0.36], ["Ge", 2.07, 3.31, -0.39], ["Ge", 2.68, 0.19, -3.2], ["Ge", 3.24, -2.61, -0.46], ["Ge", 0.23, -2.61, -3.33], ["Ge", -3.16, 0.15, -3.0], ["Ge", -0.76, 3.12, -3.12]]}}}, "notes": {"on all the methods": ["Charges from +1 to −1 were calculated, in a supercell of 64 atoms whose images lie 11.8 Å apart. There, at one mean-value k-point, away from Γ, VASP relaxed 42 defect structures with PBEsol, and then, with r²SCAN+rVV10, the best at each charge that the defect held. A relaxation stops, often at its first step in the second functional, once it is predicted to gain under 4 meV more in the first or 8 meV in the second (16 after its first step), and that gain is counted. One that runs out of steps may have up to 50 meV left. The size correction (after Kumagai and Oba) uses a static permittivity of 17 to 22 by axis. Of the structures in PBEsol, 4 began from random distortions on the reported site, at a charge of −1. Where PBEsol left other forms near the best there, the lowest few were relaxed in r²SCAN+rVV10 too. That stage found no clearly lower state that is counted. Each of three sites of Ge had its own search through the charges. The numbers here are for the site Ge3, on which the defect costs least in r²SCAN+rVV10, to within 0.05 eV, at a charge of −1. Of the four sites that Ge has, only three were calculated.", "The levels on the other sites are only for information, and are from r²SCAN+rVV10's energies in the first supercell, counted from HSE06's valence-band top. On Ge2 it costs 0.07 eV more in mid-gap, and has (0/−1) shallow, about 0.042 eV from the valence-band top by a hydrogen-like model. On Ge1 it costs 0.10 eV more in mid-gap, and has (0/−1) shallow, about 0.042 eV from the valence-band top by a hydrogen-like model.", "Only the nearest neighbours are listed, so longer bonds may be left out.", "An element's sites are numbered in the order in which the structure lists them.", "Every value leaves out spin–orbit coupling, which in r²SCAN+rVV10 hardly changes the host's gap.", "The host was relaxed with its symmetry kept. On a coarser k-mesh that both codes took, VASP's gap with the supercell's PAW files differs from our DFT code's in HSE06 by −0.006 eV (−0.4%), and in DD-RSH-CAM by +0.026 eV (+1.8%).", "DD-RSH-CAM's share of exact exchange comes from the electronic permittivity in r²SCAN, and wasn't made self-consistent. Fitted to the screening in the random-phase approximation on r²SCAN's bands, its inverse range is 1.24 Å⁻¹.", "The search can still miss a lower structure. In 91 settled defects of a random sample, twelve further random starting structures at each charge that they held lowered the least energy at some Fermi level by over 0.1 eV in 11, in r²SCAN's first supercell. The median of those falls was 0.4 eV (17% of the gap), and the largest 1.9 eV. Counting unstable charges too, 27 of 424 states fell by over 0.1 eV. This record's values include no such further random structures.", "To scale any error here, 0.1 eV is 6.9% of this crystal's gap in HSE06. The tests and other runs of ours that the methods' notes cite mostly used earlier builds of the programs."], "on r²SCAN+rVV10": ["Aligned by the mean electrostatic potential, HSE06's valence-band top lies 0.16 eV below r²SCAN+rVV10's, and its conduction-band bottom 0.19 eV above r²SCAN+rVV10's, whose gap is 1.10 eV with the supercell's settings. Unless it is said below, a deep level stays put while those edges move, so its depth changes by that edge's shift.", "With r²SCAN+rVV10, VASP also relaxed the states that are stable or nearly so in a larger supercell, of 144 atoms whose images lie 15.6 Å apart, and corrected them likewise. That changed their energies by −0.06 eV at −1. In that cell they and the perfect crystal were last relaxed with four k-points in place of one, which by itself changed their energies by up to 0.04 eV. The results include those changes, while the structures are the first cell's. Any other charge takes the change of the nearest one that was repeated. Counting from the valence-band top, the first cell alone gave (0/−1) shallow, about 0.042 eV from the valence-band top by a hydrogen-like model.", "The level (0/−1) is shallow: no deeper state of its hole was found by a search that began in PBEsol, and a hydrogen-like model with a calculated band mass of 1.1 free-electron masses binds it by roughly 0.042 eV.", "At a charge of −1, it has 3 S at 3.08 to 3.31 Å, 4 Se at 3.09 to 3.47 Å and 3 Ge at 3.17 to 3.72 Å, where Ge had 2 S at 2.43 to 3.45 Å, 2 Se at 2.56 Å and 1 Ge at 3.64 Å, and lies 0.5 Å off the site.", "The formation energies count from the elements at 0 K, and not from a real growth, since a compound that limits that is held out so that predictions can be checked on it. So they don't tell how readily the defect forms, and may be below zero."], "on HSE06": ["Our DFT code then relaxed the perfect cell and two of the defect's structures in HSE06, on the same lattice but without dispersion forces. The perfect cell's atoms moved by up to 0.02 Å, which gained 0.02 eV, and the defect's structures were given the same moves beforehand. The valence-band top and the gap of 1.47 eV are HSE06's by our DFT code for the crystal's own cell, whose atoms were relaxed likewise, but on a k-mesh and with its symmetry kept. That widened the gap by 0.01 eV.", "At each structure's end our DFT code searched for a lower electronic state, with the net spin free. The atoms were held in that search, so it can miss a state that is lower only once they have moved. For the states that count it found none more than 0.03 eV lower.", "With r²SCAN+rVV10, VASP also relaxed the states that are stable or nearly so in a larger supercell, of 144 atoms whose images lie 15.6 Å apart, and corrected them likewise. That changed their energies by −0.06 eV at −1. In that cell they and the perfect crystal were last relaxed with four k-points in place of one, which by itself changed their energies by up to 0.04 eV. HSE06 wasn't run in that cell, and its energies at those charges are given the same changes. Any other charge takes the change of the nearest one that was repeated.", "As the Fermi level rises through the gap, the defect's charge goes from 0 to −1. (0/−1) is shallow: no deeper state of its hole was found, and a hydrogen-like model with a calculated band mass of 1.1 free-electron masses binds it by roughly 0.042 eV. No positive state was found to be stable in the gap.", "Counting from the valence-band top, the study from r²SCAN+rVV10's energies, in HSE06's gap of 1.46 eV on r²SCAN's structure, has (0/−1) shallow, about 0.042 eV from the valence-band top by a hydrogen-like model.", "At a charge of −1, it has 3 S at 3.08 to 3.33 Å, 4 Se at 3.09 to 3.50 Å and 3 Ge at 3.21 to 3.75 Å, where Ge had 2 S at 2.43 to 3.46 Å, 3 Se at 2.55 to 3.41 Å and 1 Ge at 3.64 Å, and lies 0.5 Å off the site.", "In HSE06 some of the charge is in a band at a charge of 0, so that state is left out.", "The defect's own relaxation in HSE06 gained 0.03 eV at −1.", "These further numbers aren't settled. A state at a charge of 0 isn't counted, since some of the charge is in a band. If it is counted, then by HSE06's own states, at 0 and −1, (0/−1) lies 0.08 eV above the valence-band top. The energy of so spread a hole depends on the cell. At its one k-point, the perfect crystal's highest filled level lies 0.15 eV below the valence-band top, and the hole gains up to 0.09 eV by exchange with itself.", "A shallow level's depth isn't the hybrid's own, since the model takes the mass and permittivity that the study in r²SCAN used."], "on DD-RSH-CAM": ["Our DFT code then relaxed the perfect cell and two of the defect's structures in DD-RSH-CAM, on the same lattice but without dispersion forces. The perfect cell's atoms moved by up to 0.02 Å, which gained 0.01 eV, and the defect's structures were given the same moves beforehand. The valence-band top and the gap of 1.41 eV are DD-RSH-CAM's by our DFT code for the crystal's own cell, whose atoms were relaxed likewise, but on a k-mesh and with its symmetry kept. That hardly changed the gap. DD-RSH-CAM's share of exact exchange falls from 100% at short range to 8% at long range, which is the inverse of the crystal's electronic permittivity, and is half way between at 0.4 Å.", "At each structure's end our DFT code searched for a lower electronic state, with the net spin free. The atoms were held in that search, so it can miss a state that is lower only once they have moved. For the states that count it found none more than 0.03 eV lower.", "With r²SCAN+rVV10, VASP also relaxed the states that are stable or nearly so in a larger supercell, of 144 atoms whose images lie 15.6 Å apart, and corrected them likewise. That changed their energies by −0.06 eV at −1. In that cell they and the perfect crystal were last relaxed with four k-points in place of one, which by itself changed their energies by up to 0.04 eV. DD-RSH-CAM wasn't run in that cell, and its energies at those charges are given the same changes. Any other charge takes the change of the nearest one that was repeated.", "As the Fermi level rises through the gap, the defect's charge goes from 0 to −1. (0/−1) is shallow: no deeper state of its hole was found, and a hydrogen-like model with a calculated band mass of 1.1 free-electron masses binds it by roughly 0.042 eV. No positive state was found to be stable in the gap.", "Counting from the valence-band top, the study from r²SCAN+rVV10's energies, in HSE06's gap of 1.5 eV, has (0/−1) shallow, about 0.042 eV from the valence-band top by a hydrogen-like model.", "At a charge of −1, it has 3 S at 3.07 to 3.33 Å, 4 Se at 3.08 to 3.51 Å and 2 Ge at 3.23 Å, where Ge had 2 S at 2.43 to 3.45 Å, 3 Se at 2.56 to 3.40 Å and 1 Ge at 3.40 Å, and lies 0.5 Å off the site.", "In DD-RSH-CAM some of the charge is in a band at a charge of 0, so that state is left out.", "The defect's own relaxation in DD-RSH-CAM gained 0.03 eV at −1.", "These further numbers aren't settled. A state at a charge of 0 isn't counted, since some of the charge is in a band. If it is counted, then by DD-RSH-CAM's own states, at 0 and −1, (0/−1) lies 0.14 eV above the valence-band top. The energy of so spread a hole depends on the cell. At its one k-point, the perfect crystal's highest filled level lies 0.15 eV below the valence-band top, and the hole gains up to 0.13 eV by exchange with itself.", "A shallow level's depth isn't the hybrid's own, since the model takes the mass and permittivity that the study in r²SCAN used."]}, "run_times": ["HSE06 single point, with a search for lower states, in our DFT code (64 atoms): 206 s on 8 vCPUs (AMD EPYC).", "HSE06 relaxation, with a search for lower states, in our DFT code, 3 runs (64 atoms): 131 to 392 s each on 8 vCPUs (AMD EPYC).", "HSE06 band edges of the host in our DFT code (16 atoms): 18 s on 16 vCPUs (AMD EPYC).", "HSE06 relaxation of the host's own cell in our DFT code (16 atoms): 236 s on 8 vCPUs (Intel Xeon).", "HSE06 band edges of the host in our DFT code (16 atoms): 35 s on 8 vCPUs (AMD EPYC).", "DD-RSH-CAM single point, with a search for lower states, in our DFT code (64 atoms): 311 s on 8 vCPUs (AMD EPYC).", "DD-RSH-CAM relaxation, with a search for lower states, in our DFT code, 3 runs (64 atoms): 286 to 542 s each on 8 vCPUs (AMD EPYC).", "DD-RSH-CAM band edges of the host in our DFT code (16 atoms): 32 s on 16 vCPUs (AMD EPYC).", "DD-RSH-CAM relaxation of the host's own cell in our DFT code (16 atoms): 495 s on 8 vCPUs (Intel Xeon).", "DD-RSH-CAM band edges of the host in our DFT code (16 atoms): 177 s on 8 vCPUs (Intel Xeon).", "HSE06 single point of a reference in our DFT code, 2 runs (1 to 2 atoms): 9 to 16 s each on 8 vCPUs (AMD EPYC).", "r²SCAN+rVV10 single point, with a search for lower states, in our DFT code, 2 runs (64 atoms): 71 to 227 s each on 8 vCPUs (AMD EPYC, Intel Xeon).", "r²SCAN+rVV10 single point of a reference in our DFT code, 2 runs (1 to 2 atoms): 3 to 5 s each on 8 vCPUs (AMD EPYC)."]}